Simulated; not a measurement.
{"formula": "HfTiAu", "space_group": "P4/nmm", "property": "relaxed structure and formation energy", "method": {"name": "r²SCAN", "program": "our DFT code", "known_error": "On alloys and other crystals with few anions or none in our tests, it missed measured formation enthalpies by 0.05 eV per atom and volumes by 1.5% on average. Its competing phases and elements may have used any of our builds. Put on one zero, their energies agreed within 0.13 meV per atom in nine of ten, but about one magnetic run in fifty ended in another state."}, "notes": ["A learned potential took the relaxation's first steps, and DFT finished it. No distortion of lower symmetry was looked for, except any that an order of spins or orbitals brings, so the crystal may be unstable against one.", "The values with spin–orbit coupling rest on a further run, with no atom moved and the spins started along c. All the others leave it out. In our tests on six compounds, our DFT code and VASP differed by 0.01 eV per atom on average in the coupling's effect on the formation energy.", "The hull is built from a list of measured and predicted phases of these elements, in the same method. Most of those were relaxed by a learned potential and then loosely by DFT, which in a few left the potential's cell as it was.", "In our tests the cohesive energies of 22 transition metals missed by 0.4 eV per atom on average, and a compound carries its elements' errors in proportion.", "The states at the Fermi level are averaged over about 0.1 eV.", "The formation energy is relative to hcp Hf, ω-Ti (lower in r²SCAN than its usual form) and fcc Au.", "Our list of phases has no other structure of this formula, so none was compared."], "caution": "Some of these results are doubtful; see the notes after them.", "structure": {"origin_choice": 2, "cell": {"a": 3.512, "c": 9.102}, "sites": [["Hf", "2c", 0.25, 0.25, 0.2423], ["Ti", "2c", 0.25, 0.25, 0.5639], ["Au", "2c", 0.25, 0.25, 0.9096]], "relaxed_in": "r²SCAN", "before_relaxation": {"source": "a calculated one from the Alexandria database", "space_group": "P4/nmm", "origin_choice": 2, "cell": {"a": 3.526, "c": 9.136}, "sites": [["Hf", "2c", 0.25, 0.25, 0.2446], ["Ti", "2c", 0.25, 0.25, 0.5633], ["Au", "2c", 0.25, 0.25, 0.9084]]}}, "values": {"formation_energy_eV_per_atom": -0.381, "energy_above_hull_meV_per_atom": 75, "cohesive_energy_eV_per_atom": 5.2, "band_gap_eV": 0.0, "states_at_fermi_level_per_eV_per_atom": 0.53, "unenhanced_sommerfeld_coefficient_mJ_per_K2_per_mol_of_atoms": 1.24, "density_g_per_cm3": 12.52, "volume_Å3_per_atom": 18.71, "magnetic_order": "antiferromagnetic", "kind_of_order_is_decided_in_this_method": false, "net_moment_μB_per_formula_unit": 0.0, "formation_energy_with_spin_orbit_eV_per_atom": -0.399, "band_gap_with_spin_orbit_eV": 0.0, "states_at_fermi_level_with_spin_orbit_per_eV_per_atom": 0.54, "dimensions_of_bonding": 3, "is_polar": false, "nearest_neighbours_Å": {"Ti–Ti": 2.74, "Hf–Au": 2.84}, "neighbours": {"Hf": "5 Au (4 at 2.84 and 1 at 3.03 Å), 5 Ti (1 at 2.93 and 4 at 3.05 Å) and 4 Hf at 3.51 Å", "Ti": "4 Ti at 2.74 Å, 5 Hf (1 at 2.93 and 4 at 3.05 Å) and 1 Au at 3.15 Å", "Au": "5 Hf (4 at 2.84 and 1 at 3.03 Å), 4 Au at 2.98 Å and 1 Ti at 3.15 Å"}, "lowest_mixture_of_other_formulas": [{"formula": "Ti3Au", "space_group": "Pm-3n", "share_of_atoms": 0.444, "formation_energy_eV_per_atom": -0.387, "structure_is_from": "the Materials Project"}, {"formula": "Hf2Au", "space_group": "I4/mmm", "share_of_atoms": 0.333, "formation_energy_eV_per_atom": -0.461, "structure_is_from": "the Materials Project"}, {"formula": "HfAu", "space_group": "P4/nmm", "share_of_atoms": 0.222, "formation_energy_eV_per_atom": -0.584, "structure_is_from": "the Materials Project"}], "energy_above_that_mixture_meV_per_atom": 75}, "notes_on_the_results": {"notes": ["The magnetic order is undecided, since the lowest states are too close to rank with confidence. Only some starts reach its moments, and DFT often gives such a metal moments that the real one lacks, so this one's may not be real.", "In its magnetic order, a distortion strains the crystal by up to 0.3%, which is averaged out in the structure that is given."]}, "run_times": {"relaxation_and_ground_state": ["The learned potential PET-MAD, first guess at the structure, which DFT may not use (6 atoms): 13 s on 4 vCPUs (Intel Xeon).", "Our DFT code, r²SCAN single point, 12 runs: from 4 s (6 atoms, 288 k-points, light settings) to 32 s (12 atoms, 150 k-points, spin-polarised, light settings) on 4 vCPUs, summing to 3.0 min.", "Our DFT code, r²SCAN single point, 2 runs (12 atoms, spin-polarised): 20 s (144 k-points, light settings) and 37 s (384 k-points) on 16 vCPUs (AMD EPYC).", "Our DFT code, r²SCAN relaxation (6 atoms, 324 k-points, 5 steps): 15 s on 4 vCPUs (AMD EPYC).", "Our DFT code, r²SCAN relaxation (12 atoms, 384 k-points, spin-polarised, 7 steps): 73 s on 16 vCPUs (AMD EPYC).", "Our DFT code, r²SCAN single point with band energies (12 atoms, 384 k-points, bands at 288 k-points, spin-polarised): 1.9 min on 16 vCPUs (AMD EPYC).", "Our DFT code, r²SCAN single point with density of states (12 atoms, 96 k-points, 768-point k-mesh for the density of states, spin-polarised): 37 s on 16 vCPUs (AMD EPYC).", "Our DFT code, r²SCAN+SOC single point with density of states (12 atoms, 96 k-points, 768-point k-mesh for the density of states): 2.1 min on 16 vCPUs (AMD EPYC).", "Together these used 2.0 vCPU-hours."]}}